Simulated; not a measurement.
{"formula": "Mo2Cr21C6", "space_group": "Fm-3m", "property": "magnetic moments under pressure", "method": {"name": "r²SCAN, from cells of slightly less and more volume with the shape and atoms relaxed, at 0 K", "program": "dft", "known_error": "In our tests of r²SCAN on three strongly magnetic metals, the net moment's fall with pressure was within 12% of the measured one in two of them, but three times too small in YFe₂, and in 29 crystals whose d ln m/d ln V was 1 or more, another meta-GGA found no magnetic order in half, and typically differed by a factor of two in the rest."}, "notes": ["r²SCAN can give V, Cr or Mn moments that are too large, or that the real metal lacks, and may then make it far too soft. In one test, on ten metals in which a third or more of the atoms were of those elements and had at least 1 μB, three bulk moduli were 24 to 43% below the measured ones, and the rest within 18%.", "The remaining notes are on the crystal's structure and ground state.", "r²SCAN puts the magnetic metals Cr, Fe and Co too low in energy beside many of their compounds, so one that has been made can seem unstable, most of all where that element is among its competing phases.", "r²SCAN can give a metal moments that are too large, or that the real one lacks, and can choose the wrong order."], "caution": "The crystal's structure or ground state is in some doubt; see the notes after the results.", "values": {"log_moment_slope_with_log_volume": 9.75, "hydrostatic_bulk_modulus_GPa": 87.0}, "structure": {"cell": {"a": 10.709}, "sites": [["Mo", "8c", 0.25, 0.25, 0.25], ["Cr", "4a", 0, 0, 0], ["Cr", "32f", 0.384, 0.384, 0.384], ["Cr", "48h", 0, 0.1703, 0.1703], ["C", "24e", 0.2732, 0, 0]], "relaxed_in": "r²SCAN", "starting_structure": "a calculated one from the Materials Project"}, "ground_state": {"method": "r²SCAN", "program": "dft", "energy_above_hull_meV_per_atom": 111, "magnetic_order": "ferrimagnetic", "kind_of_order_is_decided_in_this_method": false}, "notes_on_the_results": {"notes": ["With 2% less and more volume (steps of 0.02 in ln V), and the shape and atoms relaxed, in the same magnetic order, the pressure changes by +1.67 and −1.81 GPa, which is a bulk modulus of 87.0 GPa.", "The integral of the spin density's size, which is 1.19 μB per atom, changes by −22.48% when squeezed and by +16.52% when stretched, so d ln m/d ln V is 9.75. The net moment changes by −0.181 and +0.245 μB per formula unit.", "The remaining notes are on the crystal's structure and ground state.", "The magnetic order is undecided, since the lowest states are too close to rank with confidence.", "In its magnetic order, a distortion strains the crystal by up to 0.2% and shifts atoms by up to 0.05 Å, which is averaged out in the structure that is given."]}, "run_times": {"this_property": ["r²SCAN relaxation in a fixed cell, 9 runs (29 atoms, 7×7×7 k-mesh, spin-polarised): from 8.5 min (3 steps) to 16 min (5 steps) on 16 vCPUs (AMD EPYC), summing to 2.0 h."]}}